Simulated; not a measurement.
{"formula": "MgNi2Al2", "space_group": "P4/mbm", "property": "optical response and colour of a metal", "method": {"name": "r²SCAN", "program": "dft", "known_error": "In our tests on 21 metals, its reflectance near 633 nm missed the measured one by 4 percentage points in the median, but by 19 to 28 in copper, TiN and AuAl₂, and in an earlier test by 38 in VN."}, "notes": ["The spectrum is that of independent particles, without local fields or spin–orbit coupling. The free electrons' damping isn't calculated, but taken as 0.1 eV. The transitions between bands are smeared by 0.1 eV, and their lifetimes, which would smooth peaks and dips, are left out.", "A reflectance is a flat surface's at normal incidence, and the colour is that of its mirror reflection in daylight. They and ε are means over polarisations. The film is free-standing and has that mean ε, and the sunlight is AM1.5G. The sphere is far smaller than the wavelength, and a value for a range is a mean over photon energy. The dip is the lowest clear local minimum from 390 to 750 nm, and its place is only rough.", "The lowest plasmon is taken as the first energy at which ε₁ rises through zero with an ε₂ under 2, or under 5 if that zero is sharp. The strongest peak of energy loss can lie far higher. Over 8 eV ε₁ often grazes zero, so the plasmon can be many eV wide, and another zero could have counted. Its energy hasn't been tested against measurement."], "values": {"unscreened_plasma_energy_of_free_electrons_eV": 4.87, "least_unscreened_plasma_energy_over_polarisations_eV": 4.79, "polarisation_of_plasmon_and_onset": "none, as they are those of the mean ε", "lowest_plasmon_eV": 16.1, "interband_onset_eV": null, "reflectance_percent": {"450 nm": 53, "550 nm": 57, "633 nm": 60, "650 nm": 59}, "permittivity_at_633_nm": {"ε1": -3.2, "ε2": 25}, "dip_in_reflectance": {"wavelength_nm": 740, "reflectance_percent": 54}, "interband_ε2": {"0.5 eV": 43, "0.75 eV": 23, "1 eV": 34, "1.25 eV": 30, "1.5 eV": 20, "2 eV": 23, "3 eV": 13, "5 eV": 9.1}, "plasmonic_quality_−ε1/ε2_at_633_nm": 0.13, "colour_CIELAB": {"L*": 80, "a*": 1, "b*": 4, "C*": 5}, "sunlight_absorbed_by_an_opaque_piece_percent": 40, "daylight_through_a_10_nm_film_percent": 24, "width_of_hyperbolic_range_eV": 0.0, "absorption_of_a_small_sphere_in_water_um2_per_um3": {"400 to 700 nm": 15, "700 to 1350 nm": 5.8}, "mean_interband_ε2_from_800_to_2500_nm": 29}, "structure": {"cell": {"a": 6.932, "c": 2.802}, "sites": [["Mg", "2a", 0, 0, 0], ["Ni", "4g", 0.1443, 0.6443, 0], ["Al", "4h", 0.3516, 0.8516, 0.5]], "relaxed_in": "r²SCAN", "starting_structure": "a calculated one from the Alexandria database"}, "ground_state": {"method": "r²SCAN", "program": "dft", "energy_above_hull_meV_per_atom": 81, "magnetic_order": "none"}, "notes_on_the_results": {"notes": ["The free electrons' plasma energy is 4.87 eV (4.8 across c and 5.0 along c). The mean ε₁ first rises through zero at 0.96 eV, but with an ε₂ of 34 that is too damped to count as a plasmon. The lowest zero that is sharp, or has little loss, is the plasmon at 16.10 eV.", "Up to 8 eV, the mean ε₂ of the transitions between bands has a local peak of 37 at 1.1 eV. It is already over 1 at 0.3 eV, the lowest energy that is looked at, so no onset is given. A clear window, in which it stays under 1 just above the plasmon, is looked for only where the plasmon lies under 5 eV.", "At 633 nm, by axis, ε is −8.5 + 26i across c and 7.4 + 22i along c. Depending on the polarisation, it reflects 64% across c and 51% along c, a contrast of 13 points.", "Between 0.5 and 5 eV, a small sphere of it in water absorbs with its most prominent peak at 1.20 eV, where its cross-section for each volume is 9.8 μm² per μm³ and ε is −3.2 + 5.2i for the polarisation that absorbs most. By 5 eV that cross-section has risen further, to 59. The sphere's plasmon needs ε₁ near −3.5 and a small ε₂.", "From 1.27 eV to 3.64 eV, ε₁ is negative for one polarisation and positive for another, and that is the widest of several such stretches. But to count as hyperbolic it has to be larger in size than ε₂ in both, and no such range is 0.05 eV wide. Within that stretch it comes nearest at 1.40 eV, where ε is −14 + 32i across c and 6.2 + 6.2i along c."]}, "run_times": {"this_property": ["r²SCAN single point with independent-particle optics (10 atoms, 450 k-points, 225-point k-mesh for the optics, 117 bands, k·p interpolation between the k-points): 63 s on 4 vCPUs (AMD EPYC)."]}}